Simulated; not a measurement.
{"formula": "Ba3Zr2S7", "space_group": "P4_2/mnm", "property": "relaxed structure and ground state", "method": {"name": "vdW-DF-cx", "program": "VASP 6.6.1", "in_general": "The crystal is relaxed with density functional theory in VASP, a plane-wave PAW code, using vdW-DF-cx, a nonlocal van der Waals functional, with spin. DFT starts from a learned potential's guess (PET-MAD or PET-OMat) where that lies near the starting structure, and from the starting structure too where the guess goes far. A few collinear magnetic orders are tried wherever a moment survives, and the relaxation keeps the starting symmetry unless such an order lowers it. All this is at 0 K, for perfectly ordered crystals, without zero-point energy, spin–orbit coupling or a Hubbard U. VASP gives the energies, forces and stresses, and our own optimiser moves the atoms and the cell, with the stress corrected for the finite cutoff."}, "values": {"volume_Å3_per_atom": 26.14, "density_g_per_cm3": 4.34, "formation_energy_eV_per_atom": -2.011, "band_gap_eV": 0.76, "least_direct_gap_eV": 0.88, "magnetic_order": "none"}, "structure": {"cell": {"a": 7.063, "c": 25.146}, "sites": [["Ba", "4f", 0.245, 0.245, 0], ["Ba", "8j", 0.2638, 0.2638, 0.1805], ["Zr", "8j", 0.2506, 0.2506, 0.4], ["S", "4e", 0, 0, 0.1117], ["S", "4e", 0, 0, 0.4185], ["S", "4g", 0.2061, 0.7939, 0], ["S", "8h", 0, 0.5, 0.0952], ["S", "8j", 0.215, 0.215, 0.3012]], "relaxed_in": "vdW-DF-cx", "starting_structure": "a measured one from the Crystallography Open Database", "before_relaxation": {"space_group": "P4_2/mnm", "cell": {"a": 7.057, "c": 25.371}, "sites": [["Ba", "4f", 0.2462, 0.2462, 0], ["Ba", "8j", 0.2605, 0.2605, 0.1815], ["Zr", "8j", 0.2503, 0.2503, 0.4002], ["S", "4e", 0, 0, 0.1089], ["S", "4e", 0, 0, 0.4159], ["S", "4g", 0.2141, 0.7859, 0], ["S", "8h", 0, 0.5, 0.0955], ["S", "8j", 0.2218, 0.2218, 0.302]]}}, "measured": ["Measured at 153 K: a = 7.057 Å and c = 25.371 Å (Hung et al., Acta Crystallographica C, 1997; COD 2006288). The relaxed volume is 0.7% smaller. In the measured cell, the relaxed fractional coordinates put every atom within 0.08 Å of its measured place."], "notes_on_the_results": {"notes": ["Relaxed Ba₃Zr₂S₇: space group P4_2/mnm, 48 atoms in the primitive cell, 26.14 Å³ per atom, 4.34 g/cm³", "Neighbours: Ba1 has 12 S at 3.20 to 3.89 Å [BaS₁₂ cuboctahedron]. Ba2 has 9 S (7 at 3.07 to 3.43 and 2 at 3.91 Å). Zr has 6 S (2 at 2.50, 2 at 2.51 and 2 at 2.55 Å) [ZrS₆ octahedron]. S1 and S3 have 2 Zr at 2.51 to 2.55 Å (160 to 167° apart) and 4 Ba (2 at 3.15 to 3.20 and 2 at 3.73 to 3.89 Å). S2 and S4 have 2 Zr at 2.50 to 2.55 Å (159 to 174° apart) and 4 Ba at 3.27 to 3.46 Å. S5 has 1 Zr at 2.51 Å and 5 Ba (1 at 3.07, 2 at 3.22 and 2 at 3.91 Å). The shortest Ba–Zr distance is 3.99 Å.", "Formation energy: −2.011 eV per atom, from bcc Ba (space group Im-3m), hcp Zr (space group P6_3/mmc) and orthorhombic S₈ (space group Fddd).", "Magnetism: no moments survive from a start with parallel spins.", "Band gap (vdW-DF-cx): 0.76 eV, indirect, from M to Γ. The least direct gap is 0.88 eV, at Γ."]}, "run_times": {"this_calculation": ["The learned potential PET-MAD, first guess at the structure, which DFT may not use (48 atoms): 22 s on 4 vCPUs (AMD EPYC).", "VASP, vdW-DF-cx single point, 3 runs (48 atoms): from 6.3 min (9 k-points, spin-polarised, light settings) to 87 min (64 k-points) on 32 vCPUs, summing to 1.7 h.", "The learned potential PET-OMat, finite-difference Hessian to precondition DFT's relaxation (48 atoms): 11 s on 4 vCPUs (AMD EPYC).", "VASP, vdW-DF-cx relaxation (48 atoms, 16 k-points, 5 steps): 92 min on 32 vCPUs (AMD EPYC).", "VASP, vdW-DF-cx single point with band energies (48 atoms, 18 k-points, bands at 30 k-points): 24 min on 32 vCPUs (Intel Xeon).", "Together these used 117 vCPU-hours."]}}